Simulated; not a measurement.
{"formula": "I", "space_group": "Cmce", "property": "effective masses", "method": {"name": "r²SCAN+rVV10 without spin–orbit coupling or phonons, as the bare bands' conductivity masses, averaged over each edge's carriers at 300 K", "program": "The DFT code and BoltzTraP2 26.3.1", "known_error": "We have no test on crystals of molecules, whose masses depend strongly on the functional, and whose real carriers often hop as small polarons."}, "notes": ["A carrier's mass is the harmonic mean over directions.", "The distance to the next band is the least at one k-point, among the states within 0.1 eV of the edge.", "Spin–orbit coupling on its heavy atoms can change the masses markedly.", "Coordinates of k are in the reciprocal axes of the conventional cell.", "The remaining notes are on the crystal's structure and ground state.", "With spin–orbit coupling a gap in r²SCAN+rVV10 is usually too narrow, so it needn't be nearer the real one than the gap without."], "caution": "Some of these results are doubtful; see the notes after them.", "values": {"electron_mass_mₑ": 1.6, "electron_masses_by_direction_mₑ": {"along b": 1.1, "along c": 1.1, "along a": 6.6}, "electron_density_of_states_mass_mₑ": 3.3, "effective_density_of_conduction_states_at_300_K_per_cm3": 1.5e+20, "conduction_bottom_at": "near k = (1, 0.11, 0)", "distance_to_the_next_conduction_band_eV": 0.31, "hole_mass_mₑ": 0.39, "hole_masses_by_direction_mₑ": {"along c": 0.18, "along b": 0.49, "along a": 3.2}, "hole_density_of_states_mass_mₑ": 3.8, "effective_density_of_valence_states_at_300_K_per_cm3": 1.9e+20, "valence_top_at": "Γ", "distance_to_the_next_valence_band_eV": 0.0}, "structure": {"cell": {"a": 7.337, "b": 4.545, "c": 9.757}, "sites": [["I", "8f", 0, 0.1622, 0.1207]], "relaxed_in": "r²SCAN+rVV10", "starting_structure": "a measured one from the Crystallography Open Database"}, "ground_state": {"method": "r²SCAN+rVV10", "program": "dft", "energy_above_hull_meV_per_atom": 0, "magnetic_order": "none"}, "notes_on_the_results": {"notes": ["HSE06 puts the valence top at zone-boundary point k = (0.5, 0.5, 0.5), so the holes' masses may differ from these.", "With spin–orbit coupling the valence top is at the zone-boundary point k = (0.5, 0.5, 0.5), so the holes' masses may differ from these.", "The remaining notes are on the crystal's structure and ground state.", "Learned potentials relaxed some other structures of this formula and put them higher, and DFT didn't calculate them, so one may still be lower.", "In our tests on crystals of molecules, so narrow a gap in r²SCAN+rVV10 was typically 25 to 40% narrower than HSE06's, which may itself be too narrow."]}, "run_times": {"this_property": ["r²SCAN+rVV10 single point with band energies, 2 runs (4 atoms, 60 k-points): 6 s (bands at 2 k-points) and 12 s (bands at 60 k-points) on 4 vCPUs (AMD EPYC).", "r²SCAN+rVV10 single point with band energies, 5 runs (4 atoms, 60 k-points): from 7 s (bands at 253 k-points) to 13 s (bands at 283 k-points) on 16 vCPUs (AMD EPYC), summing to 49 s.", "BoltzTraP2, band interpolation and Boltzmann transport (4 atoms, 5 bands, 821 irreducible k-points): 32 s on 4 vCPUs (AMD EPYC).", "Together these used 16 vCPU-minutes."]}}